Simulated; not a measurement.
{"title": "Selective deposition: H₂ [hydrogen] on what Ru(EtCp)₂ [bis(ethylcyclopentadienyl)ruthenium] leaves on amorphous Si₃N₄ with 4.3 NH₂ and 4.3 NH per nm²", "notation": "A star marks what is bound to the surface. EtCp is ethylcyclopentadienyl. Where an atom is called the face's, it may be the fragment's.", "series": [{"series": "Selective deposition: H₂ [hydrogen] on what Ru(EtCp)₂ [bis(ethylcyclopentadienyl)ruthenium] leaves on each surface", "what_changes": "the surface"}, {"series": "Selective deposition: H₂ [hydrogen] on what each precursor leaves on amorphous Si₃N₄ with 4.3 NH₂ and 4.3 NH per nm²", "what_changes": "the precursor"}, {"series": "Selective deposition: each co-reactant on what Ru(EtCp)₂ [bis(ethylcyclopentadienyl)ruthenium] leaves on amorphous Si₃N₄ with 4.3 NH₂ and 4.3 NH per nm²", "what_changes": "the co-reactant"}], "method": {"slab": "The slab was cut from a glass that learned NEP potentials quenched from the melt, and that r²SCAN+rVV10 relaxed to zero stress. Its lower part is held, and the cut bonds there are capped with H. The learned PET-MAD-S 1.6 annealed both the glass and the slab's top, and r²SCAN+rVV10 then chose among several forms. It carries the product of the fastest first reaction that was found, N–H* + Ru(EtCp)₂ → N–Ru(EtCp)* + EtCpH. For this record DFT relaxed all but the 39 held atoms of the slab's 121 (RuSi₃₁C₇H₃₆N₄₆), in a periodic cell of 10.73 by 10.87 Å at 87° (1.16 nm²) that is 27.5 Å high.", "dft": "Plane-wave PAW DFT, with a cutoff of 510 eV (around which the plane waves fade out), the Γ point alone, Gaussian smearing of 0.01 eV and a dipole correction. Each gas is one molecule in a box, at the same cutoff. Structures were converged on r²SCAN+rVV10's own forces, to 0.03 eV/Å unless a doubt says otherwise, by our optimiser, in which a learned potential only chooses the next point. Each energy is then a single point with a search for lower electronic states, magnetic ones included. The values in HSE06-D3(BJ), optB88-vdW, rev-vdW-DF2 and ωB97M-V are such single points on r²SCAN+rVV10's structures, and not those methods' own minima or saddles.", "search_for_poses": "The bound state is the lowest unreacted one that the searches for reactions met, so only places near the reacting sites were tried.", "search_for_reactions": "The sorts of reaction were chosen by rule, from the molecule's groups and the face's sites. Each was searched with the potential PET-MAD (PET-MAD-S 1.6, learned from r²SCAN without spin), with D3(BJ) added, from many docked starts at a few sites of each kind, by climbing from half-made bonds and by driving them. A second search with a learned potential proposed further paths. DFT followed the likeliest paths of the likeliest sorts, going by their tops and by how firmly their products are held. A product is its own path's, and a lower one may lie at another site. A saddle has a negative curvature in DFT, and was followed down on both sides. No barrier was searched for between the gas, the bound state and a path's own start. A lower path, or another reaction altogether, may exist.", "warnings": "The optimiser's points go through the program's interface for dynamics, which can warn of a trajectory's energy whenever the search jumps to an unrelated structure. A real change of electronic state at a given structure shows against its single point, and is then listed as a doubt.", "states": "All of these are r²SCAN+rVV10's, unless a key names another method. An atom's number is its place in the cell, and a bonded neighbour is any atom within about 1.3 times the sum of the covalent radii, which at a saddle can be a mere contact. Energies count from the surface before the step, with any arriving gas far away. An imaginary wavenumber is from DFT's curvature along a direction that the optimiser's model gave, so its size is a lower limit. A slab's gap and edges are those of the whole thin slab at its k-points, surface states and underside included, so they aren't the material's own. Where a molecule has no bound empty level, its LUMO is a state of its box. The dipole is the whole cell's, and is positive where its positive end is on top. Lists of vibrations hold the other atoms still, and so can give a smaller imaginary one. Positions are those of the molecule and the atoms that hold it, with the vacuum along +z."}, "known_errors": ["This method's transition states missed our check against measurements: r²SCAN+rVV10 put 18 of 19, mostly of small molecules on silicon and metals, lower against the gas than experiments do, and was off by 0.38 eV on average (76% of their mean size, or 3.7 decades in a rate at 250 °C), and rev-vdW-DF2 by 0.30 eV (59%). A second check judged r²SCAN+rVV10's mean errors by pass marks that we fixed beforehand. Its measurements are mostly of small molecules, and its desorptions mostly of weakly bound ones, near 200 K. The 55 free-energy barriers to desorption from metals were 22% off, mostly too high, which passes, but is no better than guessing one value for all (rev-vdW-DF2 was 30% off, mostly too low, and misses). Without Au and Ag r²SCAN+rVV10's error is 32%, which would miss. The 31 on bare oxides and graphite were 18% off, which passes (rev-vdW-DF2 was 29% off, and misses). The 20 prefactors of desorption were 1.5 decades off, mostly too high, which only just passes, but is no better than guessing one value for all. The 16 free-energy barriers to a first reaction on metals were 26% off, mostly too low, which misses (rev-vdW-DF2 was 26% off, mostly too low, and misses). The 14 free-energy barriers to a layer's decomposition on metals were 51% off, mostly too high, which misses, and is no better than guessing one value for all (rev-vdW-DF2 was 50% off, and misses). The worst was four times too high, in a perfect layer that left its fragments no free site, and 3 more layers gave no value. The 10 chances that a precursor reacts at a collision were 4.2 decades off, too high in 8, which misses, and is no better than guessing one value for all (rev-vdW-DF2 was 4.0 decades off, too high in 8, and misses). About half of those references are our estimates from the dose that saturates a face, whereas the calculation is for its best site. The 12 chances that H₂ or CH₄ reacts at a collision with a metal were 1.6 decades off, too high in 12, which passes (rev-vdW-DF2 was 1.0 decades off, too high in 10, and passes). The 43 full layers' densities were 27% off, which misses. On metals the outcome was right for 42 of 43 molecules that react on heating, and 18 of 27 that leave whole, which misses. Another 5 of its slowest cases hadn't ended. No rate was checked for a precursor of Mo, Ru or Hf, on a native oxide, or for any precursor on a layer.", "In r²SCAN+rVV10, 39 bound states moved by 0.02 eV on average (1% of the binding), and by 0.2 eV at most. The tops of 34 fastest reactions moved by 0.11 eV (11% of the barrier): four were lower by 0.1 to 0.5 eV, and three were higher, the worst by 0.8 and 1.2 eV. Once a slower reaction's top fell by 0.5 eV, which made it the fastest. Both searches share their potentials and their rules for sites, so they can miss the same path.", "Outside the rates, energies are electronic ones, extrapolated to no smearing, with no zero-point, thermal or entropy terms and no spin–orbit coupling. They hold for this slab and coverage, and the slab's size wasn't varied for this case.", "The face is one ideal slab, without steps, defects or impurities other than any that its description names, and it carries one such molecule in each cell.", "These are calculated steps on ideal slabs, and no forecast of whether or where a film grows, even where the methods agree. A rule that we built on such steps called 22 of 50 published cases of selective deposition rightly (44%), where always saying “no selectivity” gets 25.", "The Si₃N₄ slab isn't in its lowest form. The values here count from the slab as it was prepared, unless they say otherwise."], "doubts": ["This is one patch of 1.2 nm² of one glass, whose sites differ from each other and from other patches'. Its top has tetrahedra that share an edge, which may be unusually reactive.", "The fragment is taken as given. By r²SCAN+rVV10 at 250 °C and 10 Pa it forms at 10^-16.4 s⁻¹ for each site. That first reaction has doubts of its own."], "binding": {"value": {"quantity": "adsorption energy, which is negative where it binds. With its sign turned it's the barrier to desorption, if none lies in the way of adsorption", "eV": {"r²SCAN+rVV10": -0.11, "HSE06-D3(BJ)": -0.14, "optB88-vdW": -0.12, "rev-vdW-DF2": -0.09, "ωB97M-V": -0.14}, "agreement": "The slab's 5 methods with dispersion agree on the sign, and span 0.05 eV, or 45% of r²SCAN+rVV10's value."}, "held_by": "no bond or hydrogen bond, going by distances", "shortest_distances_Å": {"its H to the face's Si": 3.13}, "states": {"the surface alone": {"bonded_neighbours_Å": {"N57": "Si52 1.75, Si42 1.76, Si69 1.78", "Si69": "N50 1.73, N70 1.74, N72 1.74, N57 1.78, Si59 2.40"}, "bader_charges_e": {"N57": -2.38, "Si69": 3.18}, "gap_eV": {"r²SCAN+rVV10": 2.25, "HSE06-D3(BJ)": 3.45}, "band_edges_from_the_vacuum_eV": {"r²SCAN+rVV10": {"highest_filled": -3.89, "lowest_empty": -1.64}, "HSE06-D3(BJ)": {"highest_filled": -4.55, "lowest_empty": -1.1}}, "dipole_e_Å": 0.32}, "the free molecule": {"bonded_neighbours_Å": {"H122": "H123 0.74", "H123": "H122 0.74"}, "bader_charges_e": {"H122": 0.0, "H123": 0.0}, "homo_lumo_gap_eV": {"r²SCAN+rVV10": 10.91, "HSE06-D3(BJ)": 11.49}}, "the bound molecule": {"bonded_neighbours_Å": {"N57": "Si42 1.77, Si69 1.78, Si52 1.78", "Si69": "N50 1.73, N72 1.74, N70 1.74, N57 1.78, Si59 2.40", "H122": "H123 0.75", "H123": "H122 0.75"}, "bader_charges_e": {"N57": -2.37, "Si69": 3.17, "H122": -0.02, "H123": 0.02, "sum over the atoms from the gas": 0.0}, "gap_eV": {"r²SCAN+rVV10": 2.16, "HSE06-D3(BJ)": 3.36}, "dipole_e_Å": 0.19}}, "vibrations": {"method": "r²SCAN+rVV10, harmonic, with imaginary wavenumbers written as negative", "moving_atoms": "H2", "zero_point_energy_less_the_reactants_eV": 0.05, "wavenumbers_per_cm": [4363, 322, 201, 180, 149, 93]}, "positions_Å": "Si42 2.00 7.07 11.12; N50 0.96 9.68 11.63; Si52 4.79 7.95 11.63; N57 3.08 8.02 12.14; Si59 -0.09 8.55 12.41; Si69 2.13 9.35 12.86; N70 2.90 10.83 13.34; N72 0.85 8.77 13.88; H122 3.61 7.85 15.63; H123 3.64 7.57 14.94"}, "reactions": [{"sort": "scission of its H–H bond across the fragment's bond to the face", "equation": "Ru(EtCp)* + H₂ → RuH(EtCp)* + H*, with that H on an atom that held the fragment", "reacting_bonds": {"where_the_path's_search_began": "with its hydrogen going to an NH bonded to one Ru and one Si", "bonds_to_form": ["H123–N97", "Ru105–H122"], "bonds_to_break": ["H122–H123"], "bonds_free_to_break_or_stay": ["Ru105–N97"]}, "outcome": "Two saddles were found on the path.", "reference": "Its energies count from another form of the surface, 0.08 eV below the prepared one in r²SCAN+rVV10, unlike the binding's. A barrier from the bound molecule, and the rates, take each state from its own form of the surface, and the plain difference of the two states' energies is 0.08 eV smaller.", "values": [{"quantity": "barrier, from the bound molecule to the highest saddle", "eV": {"r²SCAN+rVV10": 0.38, "HSE06-D3(BJ)": 0.35, "optB88-vdW": 0.52, "rev-vdW-DF2": 0.43, "ωB97M-V": 0.41}, "agreement": "The slab's 5 methods with dispersion span 0.17 eV, or 45% of r²SCAN+rVV10's value."}, {"quantity": "energy of the highest saddle, from the reactants apart", "eV": {"r²SCAN+rVV10": 0.26, "HSE06-D3(BJ)": 0.21, "optB88-vdW": 0.41, "rev-vdW-DF2": 0.34, "ωB97M-V": 0.27}, "agreement": "The slab's 5 methods with dispersion agree on the sign, and span 0.20 eV, or 77% of r²SCAN+rVV10's value."}, {"quantity": "reaction energy with all the products on the surface, from the reactants apart", "eV": {"r²SCAN+rVV10": -0.49, "HSE06-D3(BJ)": -0.57, "optB88-vdW": -0.35, "rev-vdW-DF2": -0.38, "ωB97M-V": -0.6}, "agreement": "The slab's 5 methods with dispersion agree on the sign, and span 0.25 eV, or 51% of r²SCAN+rVV10's value."}], "notes": ["The search met a form of the surface 0.08 eV below the one that it began from, and energies count from the lower. A state that doesn't share that form may be too high by about as much."], "states": [{"state": "the path's start", "is": "a minimum", "energy_eV": -0.07, "lengths_Å": {"H123–N97": 4.57, "Ru105–H122": 3.02, "H122–H123": 0.75, "Ru105–N97": 1.98}, "bonded_neighbours_Å": {"N97": "H98 1.02, Si63 1.71, Ru105 1.98", "Ru105": "N97 1.98, N102 2.28, C107 2.10, C111 2.10, C110 2.11, C106 2.16, C112 2.17", "H122": "H123 0.75", "H123": "H122 0.75"}, "bader_charges_e": {"N97": -1.62, "Ru105": 0.78, "H122": 0.0, "H123": -0.02, "sum over the atoms from the gas": -0.02}, "gap_eV": {"r²SCAN+rVV10": 2.32, "HSE06-D3(BJ)": 3.48}, "dipole_e_Å": 0.32}, {"state": "saddle 1", "is": "a saddle", "energy_eV": 0.11, "lengths_Å": {"H123–N97": 2.81, "Ru105–H122": 2.15, "H122–H123": 0.77, "Ru105–N97": 2.03}, "angles_deg": {"H122–H123–N97": 105, "Ru105–N97–H123": 57, "H123–H122–Ru105": 99, "N97–Ru105–H122": 95}, "imaginary_wavenumber_per_cm": 105, "bonded_neighbours_Å": {"N97": "H98 1.01, Si63 1.69, Ru105 2.03", "Ru105": "N97 2.03, N102 2.31, C111 2.07, C110 2.09, C107 2.10, C112 2.13, C106 2.17", "H122": "H123 0.77", "H123": "H122 0.77"}, "bader_charges_e": {"N97": -1.66, "Ru105": 0.83, "H122": -0.04, "H123": 0.01, "sum over the atoms from the gas": -0.02}, "gap_eV": {"r²SCAN+rVV10": 2.31, "HSE06-D3(BJ)": 3.38}, "dipole_e_Å": 0.4}, {"state": "intermediate 1", "is": "a minimum", "energy_eV": -0.08, "lengths_Å": {"H123–N97": 2.43, "Ru105–H122": 1.73, "H122–H123": 0.87, "Ru105–N97": 2.1}, "bonded_neighbours_Å": {"N97": "H98 1.01, Si63 1.69, Ru105 2.10", "Ru105": "H122 1.73, H123 1.75, N97 2.10, N102 2.28, C110 2.14, C111 2.14, C112 2.15, C106 2.16, C107 2.16", "H122": "H123 0.87, Ru105 1.73", "H123": "H122 0.87, Ru105 1.75"}, "bader_charges_e": {"N97": -1.67, "Ru105": 0.84, "H122": -0.04, "H123": -0.03, "sum over the atoms from the gas": -0.07}, "gap_eV": {"r²SCAN+rVV10": 2.49, "HSE06-D3(BJ)": 3.27}, "dipole_e_Å": 0.5, "other_bonds_since_the_reactants": "Ru105–H123 formed"}, {"state": "saddle 2", "is": "a saddle", "energy_eV": 0.26, "lengths_Å": {"H123–N97": 1.52, "Ru105–H122": 1.75, "H122–H123": 0.97, "Ru105–N97": 2.18}, "angles_deg": {"H122–H123–N97": 155, "Ru105–N97–H123": 53, "H123–H122–Ru105": 74, "N97–Ru105–H122": 76}, "imaginary_wavenumber_per_cm": 823, "bonded_neighbours_Å": {"N97": "H98 1.01, Si63 1.69, Ru105 2.18", "Ru105": "H122 1.75, H123 1.76, C110 2.12, C107 2.13, C112 2.15, C106 2.15, C111 2.17, N97 2.18, N102 2.27", "H122": "H123 0.97, Ru105 1.75", "H123": "H122 0.97, Ru105 1.76"}, "bader_charges_e": {"N97": -1.64, "Ru105": 0.77, "H122": -0.24, "H123": 0.23, "sum over the atoms from the gas": -0.01}, "gap_eV": {"r²SCAN+rVV10": 2.76, "HSE06-D3(BJ)": 3.5}, "dipole_e_Å": 0.36}, {"state": "the path's end", "is": "a minimum", "energy_eV": -0.49, "lengths_Å": {"H123–N97": 1.02, "Ru105–H122": 1.66, "H122–H123": 2.3, "Ru105–N97": 2.23}, "bonded_neighbours_Å": {"N97": "H123 1.02, H98 1.02, Si63 1.76, Ru105 2.23", "Ru105": "H122 1.66, C107 2.12, C106 2.13, C110 2.14, C112 2.15, C111 2.23, N97 2.23, N102 2.29", "H122": "Ru105 1.66", "H123": "N97 1.02"}, "bader_charges_e": {"N97": -1.48, "Ru105": 0.66, "H122": -0.36, "H123": 0.39, "sum over the atoms from the gas": 0.04}, "gap_eV": {"r²SCAN+rVV10": 2.13, "HSE06-D3(BJ)": 2.89}, "dipole_e_Å": -0.14}], "vibrations_at_its_top": {"method": "r²SCAN+rVV10, harmonic, with imaginary wavenumbers written as negative", "moving_atoms": "H3N", "zero_point_energy_less_the_reactants_eV": 0.1, "wavenumbers_per_cm": [3559, 1896, 1864, 1070, 960, 892, 764, 636, 450, 421, 233, -805]}, "positions_Å": {"saddle 2": "Si63 1.45 4.25 12.40; N97 1.52 4.83 13.99; H98 1.42 5.82 14.12; Ru105 1.30 3.78 15.89; H122 2.97 3.50 15.42; H123 2.62 4.13 14.77", "the path's end": "Si63 1.44 4.23 12.34; N97 1.49 4.94 13.95; H98 0.95 5.80 13.99; Ru105 1.14 3.85 15.86; H122 2.74 3.46 15.65; H123 2.45 5.20 14.17"}}, {"sort": "transfer of its hydrogen to the fragment's EtCp", "equation": "Ru(EtCp)* + H₂ → RuH* + EtCpH", "reacting_bonds": {"where_the_path's_search_began": "at the grafted Ru, with the molecule's hydrogen going straight to the EtCp", "bonds_to_form": ["H123–C110", "Ru105–H122"], "bonds_to_break": ["H122–H123"], "bonds_free_to_break_or_stay": ["Ru105–C106", "Ru105–C107", "Ru105–C110", "Ru105–C111", "Ru105–C112"]}, "outcome": "Three saddles were found on the path. The product has a lower form, which a learned potential found and DFT relaxed, and the way to it wasn't calculated.", "doubts": ["Some of these results are doubtful; see the notes after them."], "values": [{"quantity": "barrier, from the bound molecule to the highest saddle", "eV": {"r²SCAN+rVV10": 0.78, "HSE06-D3(BJ)": 0.9, "optB88-vdW": 0.86, "rev-vdW-DF2": 0.81, "ωB97M-V": 1.0}, "agreement": "The slab's 5 methods with dispersion span 0.22 eV, or 28% of r²SCAN+rVV10's value."}, {"quantity": "energy of the highest saddle, from the reactants apart", "eV": {"r²SCAN+rVV10": 0.67, "HSE06-D3(BJ)": 0.76, "optB88-vdW": 0.75, "rev-vdW-DF2": 0.72, "ωB97M-V": 0.86}, "agreement": "The slab's 5 methods with dispersion agree on the sign, and span 0.19 eV, or 28% of r²SCAN+rVV10's value."}, {"quantity": "reaction energy with all the products on the surface, from the reactants apart", "eV": {"r²SCAN+rVV10": 0.56, "HSE06-D3(BJ)": 0.67, "optB88-vdW": 0.58, "rev-vdW-DF2": 0.57, "ωB97M-V": 0.82}, "agreement": "The slab's 5 methods with dispersion agree on the sign, and span 0.26 eV, or 46% of r²SCAN+rVV10's value."}, {"quantity": "reaction energy with the by-product in the gas, from the reactants apart", "eV": {"r²SCAN+rVV10": 3.25, "HSE06-D3(BJ)": 3.09, "optB88-vdW": 3.23, "rev-vdW-DF2": 3.26, "ωB97M-V": 3.14}, "agreement": "The slab's 5 methods with dispersion agree on the sign, and span 0.17 eV, or 5% of r²SCAN+rVV10's value."}, {"quantity": "the same, with the product in its settled form", "eV": {"r²SCAN+rVV10": 2.61, "HSE06-D3(BJ)": 2.44, "optB88-vdW": 2.58, "rev-vdW-DF2": 2.53, "ωB97M-V": 2.52}, "agreement": "The slab's 5 methods with dispersion agree on the sign, and span 0.17 eV, or 7% of r²SCAN+rVV10's value."}, {"quantity": "desorption energy of the by-product, which includes the surface's relaxation afterwards, with no barrier searched for", "eV": {"r²SCAN+rVV10": 2.69, "HSE06-D3(BJ)": 2.42, "optB88-vdW": 2.65, "rev-vdW-DF2": 2.69, "ωB97M-V": 2.33}, "agreement": "The slab's 5 methods with dispersion agree on the sign, and span 0.36 eV, or 13% of r²SCAN+rVV10's value."}], "notes": ["Where two minima follow each other on the path, the saddle between them wasn't located. They can differ in conformation or in bonding."], "states": [{"state": "saddle 3", "is": "a saddle", "energy_eV": 0.67, "lengths_Å": {"H123–C110": 1.14, "Ru105–H122": 1.6, "H122–H123": 2.79, "Ru105–C106": 2.16, "Ru105–C107": 2.09, "Ru105–C110": 2.3, "Ru105–C111": 2.27, "Ru105–C112": 2.27}, "angles_deg": {"H122–H123–C110": 103, "Ru105–C110–H123": 70, "H123–H122–Ru105": 52, "C106–Ru105–H122": 111, "C107–Ru105–H122": 91, "C110–Ru105–H122": 111, "C111–Ru105–H122": 150, "C112–Ru105–H122": 149}, "imaginary_wavenumber_per_cm": 223, "bonded_neighbours_Å": {"Ru105": "H122 1.60, N97 2.06, N102 2.12, C107 2.09, C106 2.16, C111 2.27, C112 2.27, C110 2.30", "C106": "H113 1.08, C107 1.42, C112 1.44, Ru105 2.16", "C107": "C106 1.42, C108 1.50, C110 1.52, Ru105 2.09", "C110": "H119 1.10, H123 1.14, C111 1.51, C107 1.52, Ru105 2.30", "C111": "H120 1.08, C112 1.39, C110 1.51, Ru105 2.27", "C112": "H121 1.08, C111 1.39, C106 1.44, Ru105 2.27", "H122": "Ru105 1.60", "H123": "C110 1.14"}, "bader_charges_e": {"Ru105": 0.9, "C106": -0.13, "C107": -0.09, "C110": -0.04, "C111": -0.13, "C112": -0.09, "H122": -0.23, "H123": -0.01}, "gap_eV": {"r²SCAN+rVV10": 2.19, "HSE06-D3(BJ)": 3.17}, "dipole_e_Å": 0.52}, {"state": "the path's end", "is": "a minimum", "energy_eV": 0.56, "lengths_Å": {"H123–C110": 1.1, "Ru105–H122": 1.6, "H122–H123": 3.51, "Ru105–C106": 2.16, "Ru105–C107": 2.13, "Ru105–C110": 2.59, "Ru105–C111": 2.22, "Ru105–C112": 2.19}, "bonded_neighbours_Å": {"Ru105": "H122 1.60, N97 2.01, N102 2.15, C107 2.13, C106 2.16, C112 2.19, C111 2.22", "C106": "H113 1.08, C107 1.43, C112 1.44, Ru105 2.16", "C107": "C106 1.43, C108 1.50, C110 1.52, Ru105 2.13", "C110": "H123 1.10, H119 1.11, C107 1.52, C111 1.53", "C111": "H120 1.08, C112 1.41, C110 1.53, Ru105 2.22", "C112": "H121 1.08, C111 1.41, C106 1.44, Ru105 2.19", "H122": "Ru105 1.60", "H123": "C110 1.10"}, "bader_charges_e": {"Ru105": 0.9, "C106": -0.14, "C107": -0.09, "C110": 0.04, "C111": -0.16, "C112": -0.11, "H122": -0.22, "H123": -0.01}, "gap_eV": {"r²SCAN+rVV10": 1.65, "HSE06-D3(BJ)": 2.79}, "dipole_e_Å": 0.28}, {"state": "the surface after the step", "is": "a minimum", "lengths_Å": {"Ru105–H122": 1.58}, "bonded_neighbours_Å": {"Ru105": "H122 1.58, N97 1.94, N102 2.10", "H122": "Ru105 1.58"}, "bader_charges_e": {"Ru105": 0.53, "H122": -0.22}, "gap_eV": {"r²SCAN+rVV10": 1.59, "HSE06-D3(BJ)": 2.82}, "band_edges_from_the_vacuum_eV": {"r²SCAN+rVV10": {"highest_filled": -3.77, "lowest_empty": -2.19}, "HSE06-D3(BJ)": {"highest_filled": -4.37, "lowest_empty": -1.56}}, "dipole_e_Å": 0.15}, {"state": "the settled product", "bonded_neighbours_Å": {"Ru105": "H122 1.60, N97 1.93, N102 2.06, N91 2.29", "H122": "Ru105 1.60"}, "bader_charges_e": {"Ru105": 0.58, "H122": -0.29}, "gap_eV": {"r²SCAN+rVV10": 1.61, "HSE06-D3(BJ)": 2.86}, "dipole_e_Å": 0.1}], "notes_on_the_results": {"doubts": ["The single point of the settled product has a force of 0.33 eV/Å, where the run that made its structure had 0.03."]}}], "rates": {"about": "Rates are by transition-state theory, from each named method's energies on r²SCAN+rVV10's structures, with a value for each temperature. The spread is the range of the methods' logarithms. rev-vdW-DF2 and optB88-vdW are close kin, so their agreement shows little. Gases are ideal, with their translation, rigid rotation, symmetry number and spin. Calculated vibrations are r²SCAN+rVV10's harmonic ones, of the whole molecule and of the surface's light atoms that it engages. A small imaginary one counts as real, and any under 50 cm⁻¹ is raised to that. Estimated vibrations come from a rule of ours, which turns a gas's rigid motions into soft vibrations and is fitted to calculated ones, so their prefactors are only typical ones. On 919 calculated states, most of them outside that fit, it misses the free energy's thermal part by 12% on average (about 13-fold in a rate at 280 °C), and by far more with bulky ligands, so it's shifted to match a like calculated state where there is one. Where H₂ meets a precursor's fragment, the estimate for a top or an added product is instead the median of the like calculated ones, which misses those by 7% on average. Every site is taken to cover 0.2 nm², to match the calculated one, to ignore its neighbours and to trap each molecule that strikes it while it's empty. Desorption follows from that by detailed balance. “At once” marks a constant over kT/h, about 10¹³ s⁻¹, where this theory fails and no spread is given. A reaction's rate is how fast an unreacted site is converted for good, if that were its only reaction. A product can fall back until its by-product leaves, or until a further step uses it up, which is assumed to take a second. Only the time that a site spends unreacted is counted, so a rate can exceed that step's. The rate includes the wait for a molecule, so it can't exceed the collisions, and methods that all reach that limit may still differ on the barrier. Tunnelling, other conformers and a weakly bound molecule's free gliding are left out, so the spread isn't the whole error. These are single steps on an ideal face, and not rates of growth.", "celsius": [150, 250, 350, 450], "gas_pressure_Pa": 10, "log10_collisions_with_a_site_per_second": [5.3, 5.2, 5.2, 5.1], "the_whole_molecule": {"vibrations": "calculated", "entropy_of_adsorption_J_per_mol_K_at_250_C_and_1_bar": -74, "desorption": {"log10_prefactor_per_second_at_250_C": 12.9, "arrhenius_activation_energy_eV_at_250_C": {"r²SCAN+rVV10": 0.02, "optB88-vdW": 0.02, "HSE06-D3(BJ)": 0.05, "ωB97M-V": 0.05}, "log10_rate_constant_per_second": {"r²SCAN+rVV10": [12.6, 12.6, 12.7, 12.7], "rev-vdW-DF2": [12.9, 12.9, 12.9, 12.8], "optB88-vdW": [12.6, 12.6, 12.7, 12.7], "HSE06-D3(BJ)": [12.3, 12.4, 12.5, 12.5], "ωB97M-V": [12.3, 12.4, 12.5, 12.5], "spread": [0.6, 0.5, 0.4, 0.3]}}, "log10_share_of_sites_taken_if_it_did_not_react": {"r²SCAN+rVV10": [-7.3, -7.4, -7.5, -7.5], "rev-vdW-DF2": [-7.6, -7.7, -7.7, -7.7], "optB88-vdW": [-7.3, -7.4, -7.5, -7.5], "HSE06-D3(BJ)": [-7.0, -7.2, -7.3, -7.4], "ωB97M-V": [-7.0, -7.2, -7.3, -7.4], "spread": [0.6, 0.5, 0.4, 0.3]}}, "reactions": [{"equation": "Ru(EtCp)* + H₂ → RuH(EtCp)* + H*, with that H on an atom that held the fragment", "note": "By r²SCAN+rVV10 at 150 °C its product mostly falls back, so its rate rests on the assumed further step, and would be higher if that is quicker.", "vibrations": "calculated", "over_its_transition_state_from_the_bound_molecule": {"log10_prefactor_per_second_at_250_C": 10.4, "arrhenius_activation_energy_eV_at_250_C": {"r²SCAN+rVV10": 0.35, "rev-vdW-DF2": 0.4, "optB88-vdW": 0.49, "HSE06-D3(BJ)": 0.32, "ωB97M-V": 0.38}, "log10_rate_constant_per_second": {"r²SCAN+rVV10": [6.2, 7.0, 7.6, 7.9], "rev-vdW-DF2": [5.6, 6.6, 7.2, 7.6], "optB88-vdW": [4.6, 5.7, 6.4, 7.0], "HSE06-D3(BJ)": [6.6, 7.3, 7.8, 8.1], "ωB97M-V": [5.9, 6.7, 7.3, 7.7], "spread": [2.0, 1.6, 1.4, 1.1]}}, "log10_reverse_rate_constant_per_second": {"r²SCAN+rVV10": [5.7, 7.1, 8.1, 8.8], "rev-vdW-DF2": [6.1, 7.4, 8.4, 9.0], "optB88-vdW": [5.7, 7.1, 8.1, 8.8], "HSE06-D3(BJ)": [5.3, 6.8, 7.8, 8.6], "ωB97M-V": [4.3, 6.0, 7.1, 8.0], "spread": [1.8, 1.4, 1.3, 1.0]}, "log10_rate_of_first_reaching_its_product_per_site_per_second": {"r²SCAN+rVV10": [-1.1, -0.4, 0.1, 0.4], "rev-vdW-DF2": [-2.0, -1.1, -0.5, -0.1], "optB88-vdW": [-2.7, -1.7, -1.1, -0.6], "HSE06-D3(BJ)": [-0.5, 0.1, 0.5, 0.8], "ωB97M-V": [-1.2, -0.5, 0.0, 0.4], "spread": [2.2, 1.8, 1.6, 1.4]}, "log10_rate_per_site_per_second_if_it_were_the_only_reaction": {"r²SCAN+rVV10": [-6.8, -7.5, -8.0, -8.4], "rev-vdW-DF2": [-8.0, -8.5, -8.9, -9.1], "optB88-vdW": [-8.5, -8.9, -9.2, -9.4], "HSE06-D3(BJ)": [-5.8, -6.7, -7.3, -7.8], "ωB97M-V": [-5.4, -6.4, -7.1, -7.6], "spread": [3.1, 2.5, 2.1, 1.8]}}, {"equation": "Ru(EtCp)* + H₂ → RuH* + EtCpH", "note": "By r²SCAN+rVV10 at 150 °C its product mostly falls back, so its rate rests on the assumed further step, and would be higher if that is quicker.", "vibrations": "calculated and estimated", "over_its_transition_state_from_the_bound_molecule": {"log10_prefactor_per_second_at_250_C": 10.4, "log10_rate_constant_per_second": {"r²SCAN+rVV10": [1.4, 3.1, 4.3, 5.1], "rev-vdW-DF2": [1.1, 2.9, 4.1, 4.9], "optB88-vdW": [0.5, 2.4, 3.7, 4.6], "HSE06-D3(BJ)": [0.0, 2.0, 3.3, 4.3], "ωB97M-V": [-1.1, 1.1, 2.6, 3.6], "spread": [2.5, 2.0, 1.7, 1.5]}}, "log10_rate_per_site_per_second_if_it_were_the_only_reaction": {"r²SCAN+rVV10": [-19.2, -17.7, -16.7, -14.6], "rev-vdW-DF2": [-19.3, -17.8, -16.8, -14.7], "optB88-vdW": [-19.5, -18.0, -16.9, -14.5], "HSE06-D3(BJ)": [-20.5, -18.8, -16.8, -13.5], "ωB97M-V": [-22.3, -20.2, -17.3, -13.9], "spread": [3.1, 2.5, 0.6, 1.2]}}]}, "run_times": ["r²SCAN+rVV10 relaxation, with the learned potential PET-MAD choosing the steps, 13 runs (106 to 123 atoms): 48 to 646 s each on 16 vCPUs (AMD EPYC, Intel Xeon).", "r²SCAN+rVV10 single point, with a search for lower electronic states, 30 runs (106 to 123 atoms): 68 to 441 s each on 16 vCPUs (AMD EPYC, Intel Xeon).", "r²SCAN+rVV10 relaxation of a molecule in the DFT code, with the learned potential PET-MAD choosing the steps, 2 runs (2 to 17 atoms): 15 to 51 s each on 8 vCPUs (AMD EPYC, Intel Xeon).", "r²SCAN+rVV10 single point of a molecule in the DFT code, with a search for lower electronic states, 2 runs (2 to 17 atoms): 15 to 76 s each on 8 vCPUs (AMD EPYC, Intel Xeon).", "search for the step's paths with the learned potential PET-MAD and D3(BJ), 2 runs (123 atoms): 4,477 to 5,223 s each on 16 vCPUs (AMD EPYC, Intel Xeon).", "first guesses at the step's saddles with the learned potential PET-MAD and D3(BJ), 2 runs (123 atoms): 373 to 486 s each on 16 vCPUs (AMD EPYC, Intel Xeon).", "searches for saddles and their ends with a learned potential, and not DFT, 5 runs (123 atoms): 3 to 260 s each on one shared H100.", "turning groups about their bonds, with no energies: 2 s on 4 vCPUs (Intel Xeon).", "checks of the proposed structures with the learned potential PET-MAD and D3(BJ) (123 atoms): 331 s on 8 vCPUs (Intel Xeon).", "r²SCAN+rVV10 search for saddles and their ends in the DFT code, with the learned potential PET-MAD choosing the steps (123 atoms): 2,190 s on 16 vCPUs (AMD EPYC).", "anneals by molecular dynamics, and relaxations with a learned potential, and not DFT, 3 runs (106 to 123 atoms): 24 to 58 s each on one shared H100.", "rev-vdW-DF2 single point of a molecule in the DFT code, with a search for lower electronic states, 2 runs (2 to 17 atoms): 9 to 37 s each on 8 vCPUs (AMD EPYC, Intel Xeon).", "optB88-vdW single point of a molecule in the DFT code, with a search for lower electronic states, 2 runs (2 to 17 atoms): 10 to 15 s each on 8 vCPUs (AMD EPYC).", "HSE06-D3(BJ) single point of a molecule in the DFT code, with a search for lower electronic states, 2 runs (2 to 17 atoms): 16 to 52 s each on 8 vCPUs (Intel Xeon).", "ωB97M-V single point of a molecule in the DFT code, with a search for lower electronic states, 2 runs (2 to 17 atoms): 22 to 126 s each on 8 vCPUs (AMD EPYC, Intel Xeon).", "rev-vdW-DF2 single point, with a search for lower electronic states, 4 runs (106 to 121 atoms): 38 to 111 s each on 16 vCPUs (AMD EPYC, Intel Xeon).", "optB88-vdW single point, with a search for lower electronic states, 4 runs (106 to 121 atoms): 37 to 150 s each on 16 vCPUs (AMD EPYC, Intel Xeon).", "HSE06-D3(BJ) single point, with a search for lower electronic states, 3 runs (106 to 121 atoms): 152 to 468 s each on 16 vCPUs (AMD EPYC, Intel Xeon).", "ωB97M-V single point, with a search for lower electronic states, 2 runs (106 to 121 atoms): 1,280 to 1,417 s each on 16 vCPUs (Intel Xeon).", "rev-vdW-DF2 single points on 5 structures in the DFT code, with a search for lower electronic states, 2 runs (123 atoms): 155 to 169 s each on 16 vCPUs (AMD EPYC).", "optB88-vdW single points on 5 structures in the DFT code, with a search for lower electronic states, 2 runs (123 atoms): 230 to 536 s each on 16 vCPUs (AMD EPYC, Intel Xeon).", "HSE06-D3(BJ) single points on 5 structures in the DFT code, with a search for lower electronic states (123 atoms): 1,795 s on 16 vCPUs (AMD EPYC).", "ωB97M-V single points on 5 structures in the DFT code, with a search for lower electronic states, 2 runs (123 atoms): 3,388 to 6,771 s each on 16 vCPUs (AMD EPYC, Intel Xeon).", "r²SCAN+rVV10 search for saddles and their ends in the DFT code, with the learned potential PET-MAD choosing the steps, 2 runs (123 atoms): 1,135 to 1,433 s each on 32 vCPUs (AMD EPYC, Intel Xeon).", "HSE06-D3(BJ) single point, with a search for lower electronic states (121 atoms): 17 s on one H100.", "ωB97M-V single point, with a search for lower electronic states, 2 runs (121 atoms): 30 to 42 s each on one H100.", "rev-vdW-DF2 single points on 6 structures in the DFT code, with a search for lower electronic states (123 atoms): 372 s on 16 vCPUs (Intel Xeon).", "optB88-vdW single points on 6 structures in the DFT code, with a search for lower electronic states (123 atoms): 512 s on 16 vCPUs (Intel Xeon).", "HSE06-D3(BJ) single points on 6 structures in the DFT code, with a search for lower electronic states (123 atoms): 2,373 s on 16 vCPUs (AMD EPYC).", "ωB97M-V single points on 6 structures in the DFT code, with a search for lower electronic states (123 atoms): 7,903 s on 16 vCPUs (AMD EPYC).", "HSE06-D3(BJ) single points on 5 structures in the DFT code, with a search for lower electronic states (123 atoms): 87 s on one H100.", "r²SCAN+rVV10 force constants by finite differences in the DFT code, 4 runs (121 to 123 atoms): 184 to 256 s each on 16 vCPUs (AMD EPYC, Intel Xeon).", "r²SCAN+rVV10 force constants by finite differences in the DFT code (2 atoms): 29 s on 8 vCPUs (AMD EPYC)."]}